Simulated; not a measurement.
{"formula": "K3Ca2PuO6", "space_group": "C2/m", "property": "electric field gradients and quadrupole couplings", "method": {"name": "r²SCAN+U (U = 1 eV on Pu)", "program": "dft", "known_error": "In our tests on 74 crystals, none a known magnet or with a U, 83 quadrupole couplings lay typically 10% from the measured ones, but small ones can be far off, and in four salts with nearly degenerate d orbitals Fe's Mössbauer splittings were mostly 1.6 to 3 times too large."}, "notes": ["The gradients are for atoms at rest. Vzz is the tensor's principal value of largest size. A coupling is the size of eQVzz/h, for the isotope's tabulated quadrupole moment Q (Stone, IAEA, INDC(NDS)-0833, 2021). A site's number counts its element's sites in the structure's order.", "Spin–orbit coupling is left out, which can move the gradients at and beside Pu. In our tests it moved some heavy elements' by next to nothing, and Bi's in Bi₂Se₃ by over half.", "The gradients are those of the magnetic state, whose order, uneven filling of the orbitals or slight distortion can give a site a gradient or an asymmetry that the structure's symmetry forbids. Where it makes a site's atoms differ, the largest is given. An NQR line leaves out the hyperfine field of that order, which would split it.", "The remaining notes are on the crystal's structure and ground state.", "r²SCAN+U can choose the wrong magnetic order, or give one to a crystal that really has none."], "caution": "The crystal's structure or ground state is in some doubt; see the notes after the results.", "structure": {"cell": {"a": 6, "b": 10.387, "c": 6.475, "beta": 108.01}, "sites": [["K", "2a", 0, 0, 0], ["K", "4g", 0, 0.3276, 0], ["Ca", "4h", 0, 0.1665, 0.5], ["Pu", "2d", 0, 0.5, 0.5], ["O", "4i", 0.2589, 0, 0.6897], ["O", "8j", 0.2159, 0.3473, 0.6891]], "relaxed_in": "r²SCAN+U (U = 1 eV on Pu)", "starting_structure": "a calculated one from the Alexandria database"}, "values": {"sites": {"K1": {"Vzz_1e21_V_per_m2": -4.69, "asymmetry": 0.17, "Vzz_axis": "at 37° to its shortest bond (to O)", "isotope": "39K", "quadrupole_coupling_size_MHz": 6.84, "highest_NQR_line_MHz": 3.44}, "K2": {"Vzz_1e21_V_per_m2": -4.02, "asymmetry": 0.06, "Vzz_axis": "at 35° to its shortest bond (to O)", "isotope": "39K", "quadrupole_coupling_size_MHz": 5.87, "highest_NQR_line_MHz": 2.94}, "Ca": {"Vzz_1e21_V_per_m2": 2.94, "asymmetry": 0.04, "isotope": "43Ca", "quadrupole_coupling_size_MHz": 2.9, "highest_NQR_line_MHz": 0.621}, "Pu": {"Vzz_1e21_V_per_m2": null}, "O1": {"Vzz_1e21_V_per_m2": 2.75, "asymmetry": 0.07, "isotope": "17O", "quadrupole_coupling_size_MHz": 1.7, "highest_NQR_line_MHz": 0.511}, "O2": {"Vzz_1e21_V_per_m2": 2.73, "asymmetry": 0.08, "isotope": "17O", "quadrupole_coupling_size_MHz": 1.69, "highest_NQR_line_MHz": 0.506}}}, "ground_state": {"method": "r²SCAN+U", "program": "dft", "energy_above_hull_meV_per_atom": 0, "magnetic_order": "ferromagnetic", "kind_of_order_is_decided_in_this_method": false}, "notes_on_the_results": {"notes": ["In 10²¹ V/m², Vzz comes out as +30.8 (asymmetry 0.02) at Pu. That isn't given as a value, since the f shell may be partly filled, and this calculation can't be relied on for which of its orbitals are filled.", "The remaining notes are on the crystal's structure and ground state.", "The ground state's moments on plutonium are the spins alone, without the orbital moments that spin–orbit coupling brings. The real moments on plutonium, and their order, may be quite different, or they may vanish.", "The magnetic order is undecided, since the lowest states are too close to rank with confidence.", "The gap depends on the order: in r²SCAN+U and on the same k-points, another state, with opposed spins and no net moment, has a gap that is 0.06 eV wider.", "The electrons with a U may settle in several states, and this is the lowest that a search found in this cell."]}, "run_times": {"this_property": ["r²SCAN+U single point with electric field gradients (12 atoms, 240 k-points, spin-polarised): 23 s on 16 vCPUs (Intel Xeon)."]}}